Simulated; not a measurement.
{"formula": "Pd7Cu4Ag", "space_group": "C2/m", "property": "Bader charges", "method": {"name": "r²SCAN, with Bader's analysis of the density", "program": "our DFT code", "known_error": "In our tests on over 100 crystals, our DFT code's and VASP's mean charges of an element differed by 0.01 e in the median, and by about 0.3 e at most, in perchlorates, where our DFT code's match a calculation with all the electrons."}, "notes": ["A Bader charge is not an oxidation state: in a salt it's usually smaller, and in an alloy it also counts how the atoms share the space.", "Our own script averages the atoms' charges, and gives any maximum of the density on a bond between two like atoms of a non-metal or metalloid to those atoms.", "Electrons between the atoms, as in an electride, count as an atom's unless the density has a maximum there."], "values": {"mean_charges_e": {"Pd": -0.16, "Cu": 0.26, "Ag": 0.08}, "mean_basin_volumes_Å3": {"Pd": 15.5, "Cu": 11.4, "Ag": 14.9}}, "structure": {"cell": {"a": 8.58, "b": 3.784, "c": 10.919, "beta": 107.82}, "sites": [["Pd", "2a", 0, 0, 0], ["Pd", "4i", 0.0043, 0, 0.7538], ["Pd", "4i", 0.3304, 0, 0.8385], ["Pd", "4i", 0.3326, 0, 0.5874], ["Cu", "4i", 0.3291, 0, 0.3265], ["Cu", "4i", 0.332, 0, 0.0818], ["Ag", "2c", 0, 0, 0.5]], "relaxed_in": "r²SCAN", "starting_structure": "a calculated one from the Alexandria database"}, "ground_state": {"method": "r²SCAN", "program": "our DFT code", "energy_above_hull_meV_per_atom": 32, "magnetic_order": "none"}, "run_times": {"this_property": ["Our DFT code, r²SCAN single point with Bader charges (12 atoms, 540 k-points): 34 s on 16 vCPUs (Intel Xeon)."]}}